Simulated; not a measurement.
{"formula": "RuSbTe", "space_group": "P2_1/c", "property": "self-trapping of a carrier as a small polaron", "of": {"carrier": "electron"}, "method": {"name": "r²SCAN supercell at one k-point, searched from several distortions in PBEsol, with the carrier's self-interaction avoided by taking its energy from an orbital of the distorted, neutral cell and its forces from a run with a twentieth of it, and corrected for the cell's size", "program": "VASP 6.6.1, with our DFT code for the permittivities, and pydefect 0.10.1 for the correction", "known_error": "In 34 cases in oxides and halides, of which only three were free holes, it agreed with measurement on whether a carrier traps itself."}, "notes": ["The values leave out spin–orbit coupling."], "caution": "Some of these results are doubtful; see the notes after them.", "values": {"trapping_energy_eV": null}, "structure": {"cell": {"a": 6.648, "b": 6.565, "c": 6.712, "beta": 113.97}, "sites": [["Ru", "4e", 0.2233, 0.0003, 0.2062], ["Sb", "4e", 0.3591, 0.1396, 0.618], ["Te", "4e", 0.1538, 0.635, 0.3201]], "relaxed_in": "r²SCAN", "starting_structure": "a calculated one from the Materials Project"}, "ground_state": {"method": "r²SCAN", "program": "our DFT code", "energy_above_hull_meV_per_atom": 18, "magnetic_order": "none"}, "notes_on_the_results": {"notes": ["The supercell has 48 atoms, and its images lie 9.8 Å apart. In that cell, at one mean-value k-point, away from Γ, VASP relaxed two starting distortions with PBEsol. In r²SCAN, at that k-point, the undistorted cell's lowest empty orbital is 83% on Ru and 14% on Te, counting only what lies within spheres about the atoms, which would miss much of it if it is s-like. The electron's level is the energy of the lowest empty orbital of the distorted, neutral cell.", "Self-trapping energy: not settled, since from one starting structure its level reached the other band edge, which a semilocal gap puts too near, and the method can't follow it there.", "No starting structure that finished left the electron localised.", "The remaining notes are on the crystal's structure and ground state.", "The crystal lies 18 meV per atom above another structure of this formula, one from our own calculations in space group P2_1/c too but with its atoms arranged differently.", "Without spin–orbit coupling, a narrow gap in r²SCAN of a compound of Sb, Te, Hg or Tl can be too wide as well as too narrow."]}, "run_times": {"this_property": ["Our DFT code, r²SCAN single point (12 atoms, 32 k-points): 10 s on 4 vCPUs (AMD EPYC).", "Our DFT code, r²SCAN DFPT Γ-point phonons, permittivity and Born charges with their ground state (12 atoms, 96 k-points, further k-points of its own for the field's response): 2.8 min on 16 vCPUs (AMD EPYC)."]}}